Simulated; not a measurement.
{"formula": "SrNi2Sn2", "space_group": "Fddd", "property": "electric field gradients and quadrupole couplings", "method": {"name": "r²SCAN", "program": "our DFT code", "known_error": "In our tests on 74 crystals, 83 quadrupole couplings of various elements lay typically 10% from the measured ones, and within 25% four times in five, though small ones can be far off."}, "notes": ["The gradients are for atoms at rest. Vzz is the tensor's principal value of largest size. A coupling is the size of eQVzz/h, for the isotope's tabulated quadrupole moment Q (Stone, IAEA, INDC(NDS)-0833, 2021).", "Spin–orbit coupling is left out, which can move the gradients at and beside Sn. In our tests it moved some heavy elements' by next to nothing, and Bi's in Bi₂Se₃ by over half.", "The gradient at Ni is less sure than the known error says. In our repeats of gradients over 0.3 × 10²¹ V/m² that passed our other checks, our DFT code's and VASP's sizes differed by over a quarter at 17 of 48 sites of Ni and 12 of 44 of Ir, against 4% of all others."], "caution": "Some of these results are doubtful; see the notes after them.", "structure": {"origin_choice": 2, "cell": {"a": 5.927, "b": 11.227, "c": 13.056}, "sites": [["Sr", "8a", 0.125, 0.125, 0.125], ["Ni", "16g", 0.125, 0.125, 0.5246], ["Sn", "16f", 0.125, 0.4342, 0.125]], "relaxed_in": "r²SCAN", "starting_structure": "a calculated one from the Alexandria database"}, "values": {"sites": {"Sr": {"Vzz_1e21_V_per_m2": -4.79, "asymmetry": 0.04, "isotope": "87Sr", "quadrupole_coupling_size_MHz": 35.3, "highest_NQR_line_MHz": 5.88}, "Ni": {"Vzz_1e21_V_per_m2": 1.79, "asymmetry": 0.57, "Vzz_axis": "at 32° to its shortest bond (to Sn)", "isotope": "61Ni", "quadrupole_coupling_size_MHz": 7.02, "highest_NQR_line_MHz": 3.69}, "Sn": {"Vzz_1e21_V_per_m2": 21.7, "asymmetry": 0.28}}}, "ground_state": {"method": "r²SCAN", "program": "our DFT code", "energy_above_hull_meV_per_atom": 37, "magnetic_order": "none"}, "notes_on_the_results": {"notes": ["By Löwdin's projections, Ni's d orbitals hold 8.95 electrons, and dxy + dx²−y² − (dxz + dyz)/2 − dz² is +0.03, with z along the axis of Vzz. These counts move charge from anions to cations, so they compare only between sites with like neighbours, and to about 0.03 electron. A positive imbalance makes Vzz more positive, but uneven p orbitals, which aren't counted, often outweigh it.", "At Sr and Sn, a coarser mesh of k-points may change the gradient by up to a quarter, or by 0.04 × 10²¹ V/m² where it is small.", "The remaining notes are on the crystal's structure and ground state.", "Another structure of this formula, one from OQMD in space group P4/nmm, lies 14 meV per atom below the crystal."]}, "run_times": {"this_property": ["Our DFT code, r²SCAN single point with electric field gradients, 2 runs (10 atoms): 18 s (864 k-points) and 20 s (2,048 k-points) on 16 vCPUs.", "Our DFT code, r²SCAN single point (10 atoms, 480 k-points): 2.0 min on 4 vCPUs (Intel Xeon).", "Together these used 18 vCPU-minutes."]}}